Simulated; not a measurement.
{"formula": "CaMgAg4", "space_group": "F-43m", "property": "electric field gradients and quadrupole couplings", "method": {"name": "r²SCAN", "program": "dft", "known_error": "In our tests on 74 crystals, 83 quadrupole couplings of various elements lay typically 10% from the measured ones, and within 25% four times in five, though small ones can be far off."}, "notes": ["The gradients are for atoms at rest. Vzz is the tensor's principal value of largest size."], "structure": {"cell": {"a": 7.901}, "sites": [["Ca", "4a", 0, 0, 0], ["Mg", "4c", 0.25, 0.25, 0.25], ["Ag", "16e", 0.6246, 0.6246, 0.6246]], "relaxed_in": "r²SCAN", "starting_structure": "a calculated one from the Alexandria database"}, "values": {"sites": {"Ca": {"Vzz_1e21_V_per_m2": 0.0}, "Mg": {"Vzz_1e21_V_per_m2": 0.0}, "Ag": {"Vzz_1e21_V_per_m2": -8.07, "asymmetry": 0.0, "Vzz_axis": "along ⟨111⟩"}}}, "ground_state": {"method": "r²SCAN", "program": "dft", "energy_above_hull_meV_per_atom": 31, "magnetic_order": "none"}, "notes_on_the_results": {"notes": ["Among the atoms of Ag, Vzz lies along 4 different directions.", "By Löwdin's projections, Ag's d orbitals hold 9.86 electrons, and dxy + dx²−y² − (dxz + dyz)/2 − dz² is 0.00, with z along the axis of Vzz. These counts move charge from anions to cations, so they compare only between sites with like neighbours, and to about 0.03 electron. A positive imbalance makes Vzz more positive, but uneven p orbitals, which aren't counted, often outweigh it."]}, "run_times": {"this_property": ["r²SCAN single point with electric field gradients, 2 runs (6 atoms): 17 s (12×12×12 k-mesh) and 23 s (15×15×15 k-mesh) on 4 vCPUs (Intel Xeon).", "r²SCAN single point (6 atoms, 9×9×9 k-mesh): 11 s on 4 vCPUs (Intel Xeon).", "Together these used 3.4 vCPU-minutes."]}}